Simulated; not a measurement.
{"formula": "La3Ni2Zn2Si4", "space_group": "Immm", "property": "electric field gradients and quadrupole couplings", "method": {"name": "r²SCAN", "program": "dft", "known_error": "In our tests on 74 crystals, 83 quadrupole couplings of various elements lay typically 10% from the measured ones, and within 25% four times in five, though small ones can be far off."}, "notes": ["The gradients are for atoms at rest. Vzz is the tensor's principal value of largest size. A coupling is the size of eQVzz/h, for the isotope's tabulated quadrupole moment Q (Stone, IAEA, INDC(NDS)-0833, 2021). A site's number counts its element's sites in the structure's order."], "caution": "Some of these results are doubtful; see the notes after them.", "values": {"sites": {"La1": {"Vzz_1e21_V_per_m2": 3.66, "asymmetry": 0.3, "Vzz_axis": "along c", "isotope": "139La", "quadrupole_coupling_size_MHz": 18.2, "highest_NQR_line_MHz": 3.87}, "La2": {"Vzz_1e21_V_per_m2": -0.28, "asymmetry": 0.17, "Vzz_axis": "along b", "isotope": "139La", "quadrupole_coupling_size_MHz": 1.4, "highest_NQR_line_MHz": 0.3}, "Ni": {"Vzz_1e21_V_per_m2": null}, "Zn": {"Vzz_1e21_V_per_m2": 4.41, "asymmetry": 0.13, "isotope": "67Zn", "quadrupole_coupling_size_MHz": 13.0, "highest_NQR_line_MHz": 3.89}, "Si1": {"Vzz_1e21_V_per_m2": 2.29, "asymmetry": 0.53}, "Si2": {"Vzz_1e21_V_per_m2": 1.59, "asymmetry": 0.07}}}, "structure": {"cell": {"a": 4.171, "b": 4.285, "c": 23.938}, "sites": [["La", "2a", 0, 0, 0], ["La", "4j", 0.5, 0, 0.1549], ["Ni", "4i", 0, 0, 0.2495], ["Zn", "4j", 0.5, 0, 0.3993], ["Si", "4i", 0, 0, 0.4503], ["Si", "4j", 0.5, 0, 0.2953]], "relaxed_in": "r²SCAN", "starting_structure": "a calculated one from the Open Quantum Materials Database"}, "ground_state": {"method": "r²SCAN", "program": "dft", "energy_above_hull_meV_per_atom": 21, "magnetic_order": "none"}, "notes_on_the_results": {"notes": ["In 10²¹ V/m², Vzz comes out as −0.2 (asymmetry 0.44) at Ni. That isn't given as a value, since it changes much with the k-points.", "At La2, a coarser mesh of k-points changes the gradient by 12%.", "At Zn, Si1 and Si2, a coarser mesh of k-points may change the gradient by up to a quarter, or by 0.04 × 10²¹ V/m² where it is small."]}, "run_times": {"this_property": ["r²SCAN single point with electric field gradients, 2 runs (11 atoms): 15 s (480 k-points) and 18 s (880 k-points) on 16 vCPUs."]}}